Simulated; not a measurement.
{"formula": "ThB4O8", "space_group": "C2/c", "property": "refractive index and optical absorption", "method": {"name": "r²SCAN by independent particles, moved to HSE06's gap, without excitons, local fields, phonons or spin–orbit coupling", "program": "dft", "known_error": "In our tests on 54 crystals with direct gaps over 1.2 eV, it missed the refractive index measured below the gap by 3% on average, while Abbe numbers were about a quarter too high, and absorption near the edge was often only half the measured."}, "notes": ["The onsets share the error of HSE06's gap. In our tests on 19 crystals other than halides to which it gave over 6 eV, HSE06 missed the measured gap, mostly an edge of absorption, by 0.65 eV on average, and was usually too narrow.", "Coordinates of k are in the reciprocal axes of the conventional cell.", "The remaining notes are on the crystal's structure and ground state.", "The gap in r²SCAN is typically 20 to 30% too narrow, by our tests."], "values": {"refractive_index_at_long_wavelengths": 1.81, "electronic_permittivity": 3.29, "refractive_index_at_589_nm": 1.83, "refractive_index_at_589_nm_by_polarisation": {"at 4° from a": 1.82, "along b": 1.83, "nearly perpendicular to the ab plane": 1.84}, "birefringence_at_long_wavelengths": 0.02, "birefringence_at_589_nm": 0.021, "abbe_number": 76, "onset_of_direct_absorption_at_1_per_μm_eV": 6.99, "onset_above_band_gap_eV": 0.13, "onset_of_direct_absorption_at_10_per_μm_eV": 7.21, "direct_absorption_at_589_nm_per_μm": 0, "efficiency_of_an_ideal_solar_cell_0.5_μm_thick_by_direct_absorption_percent": 0.0}, "structure": {"cell": {"a": 16.124, "b": 4.202, "c": 7.317, "beta": 114.66}, "sites": [["Th", "4e", 0, 0.1904, 0.25], ["B", "8f", 0.1413, 0.3104, 0.9924], ["B", "8f", 0.196, 0.1977, 0.7046], ["O", "8f", 0.0523, 0.237, 0.9873], ["O", "8f", 0.133, 0.1973, 0.798], ["O", "8f", 0.1572, 0.3504, 0.5109], ["O", "8f", 0.2161, 0.1444, 0.1676]], "relaxed_in": "r²SCAN", "starting_structure": "a calculated one from the Materials Project"}, "ground_state": {"method": "r²SCAN", "program": "dft", "energy_above_hull_meV_per_atom": 0, "magnetic_order": "none"}, "notes_on_the_results": {"notes": ["Every transition is moved up by 1.69 eV, which makes the least direct gap 6.97 eV, as in HSE06. The band gap in HSE06 is 6.86 eV, and without phonons nothing is absorbed between the two.", "The transition across r²SCAN's least direct gap, at the zone-boundary point k = (1, 0, 0), is weak: its Kane energy 2|p|²/m is 0.33 eV, as a mean over polarisations. That is summed over the 2 transitions within about 0.03 eV of the lowest. No transition at that point up to 3.0 eV higher has a mean Kane energy of 1 eV.", "The polarisations' onsets lie close together: their spread, from where one reaches 1 per μm to where all do, is 0.08 eV.", "Up to 14 eV, the mean ε₂, smoothed, has peaks of 2.0 at 8.1 eV and 3.9 at 12.4 eV."]}, "run_times": {"this_property": ["HSE06 single point with band energies (26 atoms, 36 k-points, bands at 5 k-points): 33 s on 16 vCPUs (AMD EPYC).", "r²SCAN single point with independent-particle optics, 2 runs (26 atoms, 80 k-points): 29 s (1 k-point for the optics, 65 empty bands) and 12 min (83 empty bands) on 4 vCPUs (AMD EPYC).", "Together these used 58 vCPU-minutes."]}}